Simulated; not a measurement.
{"formula": "K2BiInS4", "space_group": "P2/m", "property": "effective masses", "method": {"name": "r²SCAN+rVV10 without spin–orbit coupling or phonons, as the bare bands' conductivity masses, averaged over each edge's carriers at 300 K", "program": "The DFT code and BoltzTraP2 26.3.1", "known_error": "In our tests against HSE06 with spin–orbit coupling, r²SCAN's mean masses were 8% off for the electrons of 12 semiconductors and 13% off for the holes of nine, which were mostly too light."}, "notes": ["A carrier's mass is the harmonic mean over directions.", "The distance to the next band is the least at one k-point, among the states within 0.1 eV of the edge.", "Spin–orbit coupling on its heavy atoms can change the masses markedly.", "Coordinates of k are in the reciprocal axes of the conventional cell."], "caution": "The crystal's structure or ground state is in some doubt; see the notes after the results.", "values": {"electron_mass_mₑ": 0.32, "electron_masses_by_direction_mₑ": {"along b": 0.26, "at 4° from a": 0.34, "at 4° from the normal to the ab plane": 0.4}, "electron_density_of_states_mass_mₑ": 0.32, "effective_density_of_conduction_states_at_300_K_per_cm3": 4.5e+18, "conduction_bottom_at": "Γ", "distance_to_the_next_conduction_band_eV": 0.52, "hole_mass_mₑ": 1.4, "hole_masses_by_direction_mₑ": {"at 2° from a": 0.89, "along b": 1.1, "at 2° from the normal to the ab plane": 12}, "hole_density_of_states_mass_mₑ": 3.4, "effective_density_of_valence_states_at_300_K_per_cm3": 1.6e+20, "valence_top_at": "near k = (0.5, 0.1, 0.01)", "distance_to_the_next_valence_band_eV": 0.62}, "structure": {"cell": {"a": 6.962, "b": 3.989, "c": 7.642, "beta": 107.45}, "sites": [["K", "1a", 0, 0, 0], ["K", "1e", 0.5, 0.5, 0], ["Bi", "1f", 0, 0.5, 0.5], ["In", "1g", 0.5, 0, 0.5], ["S", "2m", 0.2518, 0, 0.7089], ["S", "2n", 0.2805, 0.5, 0.2994]], "relaxed_in": "r²SCAN+rVV10", "starting_structure": "a calculated one from the Alexandria database"}, "ground_state": {"method": "r²SCAN+rVV10", "program": "dft", "energy_above_hull_meV_per_atom": 22, "magnetic_order": "none"}, "notes_on_the_results": {"notes": ["The remaining notes are on the crystal's structure and ground state.", "Spin–orbit coupling narrows the gap in r²SCAN+rVV10 little, if at all. In our tests on such compounds of Pb, Bi or Po, that gap was typically 20 to 30% narrower than HSE06's, which may itself be too wide."]}, "run_times": {"this_property": ["r²SCAN+rVV10 single point with band energies, 2 runs (8 atoms, 50 k-points): 7 s (bands at 1 k-point) and 10 s (bands at 80 k-points) on 4 vCPUs.", "r²SCAN+rVV10 single point with band energies, 4 runs (8 atoms, 50 k-points): from 10 s (bands at 261 k-points) to 15 s (bands at 320 k-points) on 16 vCPUs (Intel Xeon), summing to 46 s.", "BoltzTraP2, band interpolation and Boltzmann transport (8 atoms, 2 bands, 592 irreducible k-points): 8 s on 4 vCPUs (AMD EPYC).", "Together these used 14 vCPU-minutes."]}}